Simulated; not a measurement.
{"formula": "CsMo4O4(P3O10)(P2O7)2", "space_group": "P-1", "property": "relaxed structure and formation energy", "method": {"name": "r²SCAN+U (U = 2.7 eV on Mo)", "program": "dft", "known_error": "On oxides and halides with a U in our tests, it missed measured formation enthalpies by 0.03 eV per atom and volumes by 1% on average. Its competing phases and elements may have used any of our builds. Put on one zero, their energies agreed within 0.13 meV per atom in nine of ten, but about one magnetic run in fifty ended in another state."}, "notes": ["A learned potential took the relaxation's first steps, and DFT finished it. No distortion of lower symmetry was looked for, except any that an order of spins or orbitals brings, so the crystal may be unstable against one.", "The hull is built from a list of measured and predicted phases of these elements, in the same method. Most of those were relaxed by a learned potential and then loosely by DFT, which in a few left the potential's cell as it was.", "The energies of the metals with a U, and of O₂, F₂ and Cl₂, each have a shift that is fitted to measured formation enthalpies.", "A label such as Mo1 counts that element's sites, in the structure's order.", "The formation energy is relative to bcc Cs, Mo's fitted energy, black P (measured enthalpies usually start from red P or else from white P, which lies higher) and O₂'s fitted energy.", "Our list of phases has no other structure of this formula, so none was compared.", "The gap in r²SCAN+U may be too narrow, but a U on Mo or W can also open a gap in a crystal that is really a metal.", "r²SCAN+U can choose the wrong magnetic order, or give one to a crystal that really has none.", "A U can give moments to a compound with one d electron that really has none, as it does the metal SrVO₃, and VO₂, whose ions really pair."], "caution": "Some of these results are doubtful; see the notes after them.", "values": {"formation_energy_eV_per_atom": -2.317, "energy_above_hull_meV_per_atom": 0, "band_gap_eV": 2.76, "density_g_per_cm3": 3.23, "volume_Å3_per_atom": 15.18, "magnetic_order": "antiferromagnetic", "kind_of_order_is_decided_in_this_method": false, "net_moment_μB_per_formula_unit": 0.0, "dimensions_of_bonding": 3, "is_polar": false, "nearest_neighbours_Å": {"P–O": 1.49, "Mo–O": 1.65, "Cs–O": 3.07}, "neighbours": {"Cs": "12 O at 3.07 to 3.79 Å [2 more O at 3.96 to 4.02 Å]", "Mo1, Mo2, Mo3 and Mo4": "6 O (1 at 1.65 to 1.67 and 5 at 2.01 to 2.23 Å) [MoO₆ octahedron, uneven bonds, angles 80 to 102°]", "P1, P2, P3, P4, P5, P6 and P7": "4 O at 1.49 to 1.62 Å", "O1, O6 and O20": "2 P at 1.59 to 1.61 Å (125 to 134° apart)", "O2, O3, O4, O10, O11, O13, O15 and O18": "1 P at 1.49 to 1.53 Å, 1 Mo at 2.03 to 2.23 Å (P–O–Mo 130 to 169°) and 1 Cs at 3.22 to 3.59 Å", "O5": "1 Mo at 1.67 Å and 1 Cs at 3.73 Å", "O7": "1 Mo at 1.67 Å and 1 Cs at 3.07 Å", "O8, O9, O12, O16, O17, O22, O24, O25, O26, O27 and O28": "1 P at 1.49 to 1.53 Å and 1 Mo at 2.01 to 2.14 Å (P–O–Mo 128 to 171°)", "O14": "1 P at 1.52 Å, 1 Mo at 2.02 Å (P–O–Mo 143°) and 1 Cs at 3.79 Å", "O19 and O21": "1 Mo at 1.65 Å", "O23": "2 P at 1.60 and 1.62 Å (130° apart) and 1 Cs at 3.54 Å"}, "shortest_distances_of_other_pairs_Å": {"Cs–P": 3.73}, "lowest_mixture_of_other_formulas": [{"formula": "Mo2P4O15", "space_group": "P2_1/c", "share_of_atoms": 0.525, "formation_energy_eV_per_atom": -2.276, "structure_is_from": "the Materials Project"}, {"formula": "CsMo2O2(PO4)(P2O7)", "space_group": "P2_1", "share_of_atoms": 0.475, "formation_energy_eV_per_atom": -2.348, "structure_is_from": "the Materials Project"}], "energy_above_that_mixture_meV_per_atom": -7}, "structure": {"cell": {"a": 9.525, "b": 10.787, "c": 12.585, "alpha": 94.43, "beta": 102.72, "gamma": 103.69}, "sites": [["Cs", "2i", 0.019, 0.217, 0.2665], ["Mo", "2i", 0.2546, 0.4837, 0.6193], ["Mo", "2i", 0.2703, 0.4825, 0.1021], ["Mo", "2i", 0.2716, 0.0201, 0.5922], ["Mo", "2i", 0.2734, 0.0086, 0.0949], ["P", "2i", 0.0421, 0.5868, 0.2532], ["P", "2i", 0.0575, 0.689, 0.0444], ["P", "2i", 0.0884, 0.699, 0.4746], ["P", "2i", 0.3735, 0.0557, 0.8588], ["P", "2i", 0.3874, 0.0695, 0.3614], ["P", "2i", 0.4237, 0.2849, 0.757], ["P", "2i", 0.4545, 0.2842, 0.2364], ["O", "2i", 0.0035, 0.6683, 0.1558], ["O", "2i", 0.0794, 0.3315, 0.5389], ["O", "2i", 0.0838, 0.3316, 0.0465], ["O", "2i", 0.0966, 0.4936, 0.7244], ["O", "2i", 0.1173, 0.0658, 0.5958], ["O", "2i", 0.1197, 0.6993, 0.3541], ["O", "2i", 0.1338, 0.0778, 0.0946], ["O", "2i", 0.145, 0.5925, 0.0255], ["O", "2i", 0.1497, 0.8248, 0.0552], ["O", "2i", 0.1504, 0.5147, 0.2308], ["O", "2i", 0.1612, 0.8311, 0.5362], ["O", "2i", 0.1529, 0.5964, 0.526], ["O", "2i", 0.2729, 0.0108, 0.934], ["O", "2i", 0.285, 0.0567, 0.4389], ["O", "2i", 0.3038, 0.9711, 0.7471], ["O", "2i", 0.3081, 0.9805, 0.2538], ["O", "2i", 0.3225, 0.3735, 0.7342], ["O", "2i", 0.3533, 0.3735, 0.212], ["O", "2i", 0.3515, 0.4548, 0.0027], ["O", "2i", 0.358, 0.1985, 0.8415], ["O", "2i", 0.3664, 0.4569, 0.5416], ["O", "2i", 0.3824, 0.6448, 0.721], ["O", "2i", 0.3993, 0.2151, 0.3337], ["O", "2i", 0.418, 0.1932, 0.6563], ["O", "2i", 0.416, 0.6453, 0.1878], ["O", "2i", 0.4345, 0.1808, 0.1413], ["O", "2i", 0.4599, 0.9441, 0.5908], ["O", "2i", 0.4645, 0.9356, 0.0976]], "relaxed_in": "r²SCAN+U (U = 2.7 eV on Mo)", "before_relaxation": {"source": "a calculated one from the Materials Project", "space_group": "P-1", "cell": {"a": 9.666, "b": 10.976, "c": 12.755, "alpha": 94.29, "beta": 102.55, "gamma": 104.11}, "sites": [["Cs", "2i", 0.0191, 0.2157, 0.2644], ["Mo", "2i", 0.2524, 0.484, 0.6221], ["Mo", "2i", 0.2695, 0.4815, 0.103], ["Mo", "2i", 0.274, 0.0212, 0.5924], ["Mo", "2i", 0.2762, 0.0081, 0.0961], ["P", "2i", 0.0454, 0.5865, 0.2548], ["P", "2i", 0.0606, 0.6888, 0.0468], ["P", "2i", 0.0918, 0.6997, 0.476], ["P", "2i", 0.3725, 0.0559, 0.8581], ["P", "2i", 0.3903, 0.0723, 0.3617], ["P", "2i", 0.4186, 0.2848, 0.7576], ["P", "2i", 0.4543, 0.2844, 0.2342], ["O", "2i", 0.0064, 0.6668, 0.1577], ["O", "2i", 0.0751, 0.3364, 0.5359], ["O", "2i", 0.0792, 0.3334, 0.0441], ["O", "2i", 0.093, 0.4951, 0.7237], ["O", "2i", 0.1182, 0.0674, 0.5937], ["O", "2i", 0.1218, 0.6978, 0.3552], ["O", "2i", 0.1345, 0.0765, 0.0938], ["O", "2i", 0.1499, 0.5957, 0.0283], ["O", "2i", 0.1503, 0.8245, 0.058], ["O", "2i", 0.1539, 0.516, 0.2325], ["O", "2i", 0.1589, 0.8335, 0.5326], ["O", "2i", 0.1631, 0.6044, 0.5308], ["O", "2i", 0.2757, 0.0097, 0.9349], ["O", "2i", 0.2912, 0.0627, 0.4406], ["O", "2i", 0.2991, 0.972, 0.7474], ["O", "2i", 0.3069, 0.9837, 0.2558], ["O", "2i", 0.3109, 0.3658, 0.7326], ["O", "2i", 0.3474, 0.367, 0.2093], ["O", "2i", 0.3494, 0.4533, 0.0014], ["O", "2i", 0.3571, 0.1981, 0.8432], ["O", "2i", 0.3674, 0.4581, 0.545], ["O", "2i", 0.3849, 0.6397, 0.7284], ["O", "2i", 0.4069, 0.2175, 0.3344], ["O", "2i", 0.4189, 0.1943, 0.6592], ["O", "2i", 0.4243, 0.6395, 0.1885], ["O", "2i", 0.4362, 0.1806, 0.1411], ["O", "2i", 0.4592, 0.9447, 0.5928], ["O", "2i", 0.4659, 0.9355, 0.1018]]}}, "notes_on_the_results": {"notes": ["Through its 6 O, each Mo shares corners with 5 P. Through its 4 O, each P shares corners with 2 to 3 Mo and 1 to 2 P (P–O–P 125 to 134°). That count leaves out Cs.", "The relaxed crystal is itself among the listed phases, one from the Materials Project, and the Materials Project or the COD lists a sample in its space group.", "The magnetic order is undecided, since the lowest states are too close to rank with confidence.", "The gap depends on the order: in r²SCAN+U and on the same k-points, another state, with a net moment of 1.0 μB per formula unit, has a gap that is 0.06 eV narrower.", "Occupations of the d shells' natural orbitals, out of 1 for each spin, with U = 2.7 eV on Mo: Mo1, majority 0.97, 0.42, 0.37 × 2, 0.30 and minority 0.39, 0.31 × 2, 0.30, 0.16; Mo2, majority 0.97, 0.42, 0.38, 0.37, 0.30 and minority 0.39, 0.32, 0.31, 0.30, 0.15; Mo3, majority 0.97, 0.41, 0.38, 0.37, 0.31 and minority 0.38, 0.32, 0.31, 0.30, 0.15; Mo4, majority 0.97, 0.41, 0.37 × 2, 0.31 and minority 0.38, 0.31 × 2, 0.30, 0.15.", "The electrons with a U may settle in several states, and this is the lowest that a search found in this cell.", "Whether the band gap is direct is left open, since the calculated cell is nearly 2 copies of a smaller one, whose bands it folds together."]}, "run_times": {"relaxation_and_ground_state": ["The learned potential PET-MAD, first guess at the structure, which DFT may not use (80 atoms): 53 s on 4 vCPUs (AMD EPYC).", "r²SCAN+U single point, 61 runs: from 19 s (80 atoms, 12 k-points, spin-polarised, light settings) to 6.2 min (80 atoms, 40 k-points, spin-polarised) on 16 vCPUs, summing to 89 min.", "r²SCAN+U search for the lowest filling of the orbitals, 2 runs (80 atoms, 4 k-points, spin-polarised, light settings): 2.8 to 2.9 min each on 16 vCPUs (Intel Xeon).", "r²SCAN+U relaxation (80 atoms, 12 k-points, spin-polarised, 8 steps): 3.6 min on 16 vCPUs (Intel Xeon).", "r²SCAN+U single point with band energies, 3 runs (80 atoms, 40 k-points, spin-polarised): from 6.9 min (bands at 15 k-points) to 16 min (bands at 83 k-points) on 16 vCPUs (Intel Xeon), summing to 34 min.", "Together these used 35 vCPU-hours."]}}